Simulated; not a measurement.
{"formula": "AgIn(SO4)2", "space_group": "C2/m", "property": "effective masses", "method": {"name": "r²SCAN without spin–orbit coupling or phonons, as the bare bands' conductivity masses, averaged over each edge's carriers at 300 K", "program": "The DFT code and BoltzTraP2 26.3.1", "known_error": "We have no test on bands as narrow as its holes', whose masses depend strongly on the functional, and whose real carriers often hop as small polarons, while in our tests the electrons' masses of 12 semiconductors were 8% off HSE06's."}, "notes": ["A carrier's mass is the harmonic mean over directions.", "The distance to the next band is the least at one k-point, among the states within 0.1 eV of the edge.", "Spin–orbit coupling on its heavy atoms can change the masses markedly.", "Coordinates of k are in the reciprocal axes of the conventional cell.", "The remaining notes are on the crystal's structure and ground state.", "r²SCAN puts Cu's and Ag's filled d levels too high, so such a compound's gap is typically 0.8 to 1.5 eV too narrow, and can close."], "caution": "Some of these results are doubtful; see the notes after them.", "values": {"electron_mass_mₑ": 0.5, "electron_masses_by_direction_mₑ": {"along b": 0.43, "at 12° from [101]": 0.51, "at 18° from [10−1]": 0.59}, "electron_density_of_states_mass_mₑ": 0.5, "effective_density_of_conduction_states_at_300_K_per_cm3": 8.8e+18, "conduction_bottom_at": "Γ", "distance_to_the_next_conduction_band_eV": 2.59, "hole_mass_mₑ": 6.6, "hole_masses_by_direction_mₑ": {"at 13° from [101]": 4.6, "along b": 4.9, "at 19° from [10−1]": 33}, "hole_density_of_states_mass_mₑ": 15, "effective_density_of_valence_states_at_300_K_per_cm3": 1.4e+21, "valence_top_at": "near k = (0.01, 0.64, −0.49)", "distance_to_the_next_valence_band_eV": 0.16}, "structure": {"cell": {"a": 8.226, "b": 5.336, "c": 7.407, "beta": 89.82}, "sites": [["Ag", "2a", 0, 0, 0], ["In", "2c", 0, 0, 0.5], ["S", "4i", 0.359, 0, 0.2761], ["O", "4i", 0.2519, 0, 0.4375], ["O", "4i", 0.2747, 0, 0.1057], ["O", "8j", 0.0336, 0.2733, 0.711]], "relaxed_in": "r²SCAN", "starting_structure": "a calculated one, made by putting other elements into a structure from the Materials Project or the Crystallography Open Database and relaxing it with the learned potential PET-OMat"}, "ground_state": {"method": "r²SCAN", "program": "dft", "energy_above_hull_meV_per_atom": 4, "magnetic_order": "none"}, "notes_on_the_results": {"notes": ["HSE06 puts the valence top at zone-boundary point k = (0.5, 0.5, 0), so the holes' masses may differ from these."]}, "run_times": {"this_property": ["r²SCAN single point with band energies, 5 runs (12 atoms, 63 k-points): from 6 s (bands at 101 k-points) to 11 s (bands at 320 k-points) on 16 vCPUs (AMD EPYC), summing to 46 s.", "r²SCAN single point with band energies (12 atoms, 63 k-points, bands at 1 k-point): 7 s on 4 vCPUs (AMD EPYC).", "BoltzTraP2, band interpolation and Boltzmann transport (12 atoms, 3 bands, 496 irreducible k-points): 6 s on 4 vCPUs (Intel Xeon).", "Together these used 13 vCPU-minutes."]}}